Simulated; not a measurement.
{"formula": "BaMgAsF", "space_group": "P4/nmm", "property": "point defect", "of": {"defect": "C on As's site"}, "method": {"name": "HSE06 supercell at one k-point, with the atoms held where r²SCAN left them after a search in PBEsol, and corrected for its size", "program": "VASP 6.6.1, with our DFT code for the band gap and the permittivities, and pydefect 0.10.1 for the correction"}, "notes": ["Charges from +3 to −1 were calculated, in a supercell of 48 atoms whose images lie 9.8 Å apart. There, at one mean-value k-point, away from Γ, VASP relaxed 16 defect structures with PBEsol, and then, with r²SCAN, the best at each charge that the defect held. A relaxation stops, often at its first step in the second functional, once it is predicted to gain under 4 meV more in the first or 8 meV in the second, and that gain is counted. One that runs out of steps may have up to 50 meV left. The size correction (after Kumagai and Oba) uses a static permittivity of 13.1 to 13.7 by axis.", "Each charge's spin was chosen at a k-point that splits degenerate levels, and in PBEsol unless another came close there, so a higher one may be the true one. Only the nearest neighbours are listed, so longer bonds may be left out.", "The remaining notes are on the crystal's structure and ground state.", "The gap in r²SCAN is typically 20 to 30% too narrow, by our tests."], "values": {"host_band_gap_eV": 2.2, "stable_charges": [1, 0, -1], "transition_levels": [{"charges": "+1/0", "above_valence_band_eV": 0.19, "below_conduction_band_eV": 2.01}, {"charges": "0/-1", "above_valence_band_eV": 1.17, "below_conduction_band_eV": 1.03}]}, "structure": {"origin_choice": 2, "cell": {"a": 4.397, "c": 9.608}, "sites": [["Ba", "2c", 0.25, 0.25, 0.346], ["Mg", "2a", 0.75, 0.25, 0], ["As", "2c", 0.25, 0.25, 0.8401], ["F", "2b", 0.75, 0.25, 0.5]], "relaxed_in": "r²SCAN", "starting_structure": "a calculated one, made by putting other elements into a structure from the Materials Project or the Crystallography Open Database and relaxing it with the learned potential PET-OMat"}, "ground_state": {"method": "r²SCAN", "program": "our DFT code", "energy_above_hull_meV_per_atom": 0, "magnetic_order": "none"}, "notes_on_the_results": {"notes": ["VASP then ran HSE06 on three of the defect's structures and on the perfect cell, with the atoms held. Those are the states that were stable in r²SCAN or might become so, and the hybrid hasn't tested any other charge. The valence-band top is the perfect cell's highest level, moved by r²SCAN's step from its k-point to the true top, and the gap of 2.2 eV is HSE06's by our DFT code.", "As the Fermi level rises through the gap, the defect's charge goes from +1 to 0, then −1. (+1/0) lies 0.19 eV above the valence-band top and 2.01 eV below the conduction-band bottom. (0/−1) lies 1.17 eV above the valence-band top and 1.03 eV below the conduction-band bottom.", "Counting from the valence-band top, the study from r²SCAN's energies, in the same gap, has (0/−1) at 1.19 eV.", "At a charge of −1, it has 4 Mg at 2.19 Å, where As had 4 Mg at 2.68 Å and 4 Ba at 3.59 Å (of which 4 Ba are now 3.87 Å away), and lies 0.6 Å off the site. At a charge of 0, with one unpaired electron and 78% of the atoms' spin on one C, it has 4 Mg at 2.22 Å, where As had 4 Mg at 2.68 Å and 4 Ba at 3.59 Å (of which 4 Ba are now 4.00 Å away), and lies 0.7 Å off the site. At a charge of +1, with two unpaired electrons and 60% of the atoms' spin on one C, it has 4 Mg at 2.23 to 2.27 Å, where As had 4 Mg at 2.68 Å and 4 Ba at 3.59 Å (of which 4 Ba are now 4.07 Å away), and lies 0.8 Å off the site."], "on_the_method": {"known_error": "Only two deep acceptors' levels were checked, which were 0.06 and 0.13 eV deeper than measured."}}, "run_times": {"this_property": ["Our DFT code, r²SCAN single point (8 atoms, 64 k-points): 8 s on 4 vCPUs (AMD EPYC).", "Our DFT code, HSE06 single point (8 atoms, 64 k-points): 23 s on 16 vCPUs (AMD EPYC).", "Our DFT code, r²SCAN single point with band energies (8 atoms, 147 k-points, bands at 4 k-points): 8 s on 4 vCPUs (AMD EPYC).", "Our DFT code, r²SCAN DFPT Γ-point phonons, permittivity and Born charges with their ground state (8 atoms, 72 k-points, further k-points of its own for the field's response): 32 s on 16 vCPUs (AMD EPYC).", "pydefect, finite-size charge corrections, 20 runs: 2 to 4 s each on 4 vCPUs, summing to 58 s.", "Its runs, timed or not, include those on the perfect crystal, and the semilocal search for the defect's structures."]}}